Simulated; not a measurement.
{"formula": "CrSi4P4", "space_group": "P1", "property": "band gap", "method": {"name": "HSE06, without phonons or spin–orbit coupling", "program": "dft", "known_error": "In our tests HSE06 closed several narrow gaps, of up to 0.3 eV, and an optical one of 0.75 eV. A zero can also be false where the real crystal has a lower symmetry."}, "notes": ["The run keeps the crystal's symmetry, so it could miss a gap that needs orbitals or charges to order.", "The remaining notes are on the crystal's structure and ground state.", "r²SCAN puts the magnetic metals Cr, Fe and Co too low in energy beside many of their compounds, so one that has been made can seem unstable, most of all where that element is among its competing phases.", "r²SCAN can give a metal moments that are too large, or that the real one lacks, and can choose the wrong order."], "structure": {"cell": {"a": 4.979, "b": 5.683, "c": 6.216, "alpha": 85.81, "beta": 68.34, "gamma": 70.72}, "sites": [["Cr", "1a", 0, 0, 0], ["Si", "1a", 0.2335, 0.3336, 0.4299], ["Si", "1a", 0.3561, 0.5819, 0.8767], ["Si", "1a", 0.6684, 0.7612, 0.2238], ["Si", "1a", 0.8401, 0.9582, 0.6859], ["P", "1a", 0.159, 0.0053, 0.3179], ["P", "1a", 0.3406, 0.2183, 0.7534], ["P", "1a", 0.6152, 0.4017, 0.121], ["P", "1a", 0.7629, 0.6302, 0.5607]], "relaxed_in": "r²SCAN", "starting_structure": "a calculated one from the Alexandria database"}, "values": {"band_gap_eV": 0.0}, "ground_state": {"method": "r²SCAN", "program": "dft", "energy_above_hull_meV_per_atom": 36, "band_gap_eV": 0.0, "magnetic_order": "ferromagnetic"}, "notes_on_the_results": {"notes": ["It isn't counted as a half-metal in HSE06: the majority spin has a gap of 1.94 eV, but the Fermi level lies at or beyond its upper edge."]}, "run_times": {"this_property": ["HSE06 single point with band energies (9 atoms, 120 k-points, bands at 15 k-points, spin-polarised): 8.2 min on 16 vCPUs (AMD EPYC).", "HSE06 single point (9 atoms, 120 k-points, spin-polarised): 4.4 min on 16 vCPUs (AMD EPYC).", "Together these used 3.4 vCPU-hours."]}}